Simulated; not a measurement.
{"property": "core-level binding energies and their shifts (XPS)", "surface": "Si₀.₅Ge₀.₅(100)-(2×1), with one H on each dimer atom", "species": "What this step leaves on the surface.", "step": "Ligand exchange on a hydrogen-ended face, on Si₀.₅Ge₀.₅(100)-(2×1), with one H on each dimer atom: ZrCl₄ binds at Si–H and loses Cl as HCl", "equation": "Si–H* + ZrCl₄ → Si–ZrCl₃* + HCl", "notation": "A star marks what is bound to the surface.", "molecules": ["ZrCl₄, zirconium tetrachloride", "HCl, hydrogen chloride"], "structure_from": "r²SCAN+rVV10 in our DFT code relaxed it, after a search with a learned potential. In that functional the step's energy is +1.35 eV, where a negative one is downhill. That doesn't show that the step occurs, and the product may have lower forms.", "series": ["Core levels after a step on several surfaces: ZrCl₄ binds at X–H and loses Cl as HCl, changing the surface", "Core levels after a step on Si₀.₅Ge₀.₅(100)-(2×1), with one H on each dimer atom: MCl₄ binds at Si–H and loses Cl as HCl, changing the central atom M", "Core levels after a step on Si₀.₅Ge₀.₅(100)-(2×1), with one H on each dimer atom: ZrL₄ binds at Si–H and loses L as HL, changing the ligand L"], "slab": "The slab was cut from the bulk crystal, with 7 atomic layers and an H-capped back. The lowest 2 layers and their H are held. Here its cell has 28 Si, 28 Ge, 23 H, Zr and 3 Cl in all, on 1.22 nm², which makes 0.82 of the added species per nm². The alloy is one random arrangement, with each layer half Ge and every dimer Si–Ge, whereas Ge gathers at a real face.", "definition": "A binding energy is the energy that takes one electron out of that atom's core shell, with the other electrons relaxed and the nuclei held, as in the main line of an X-ray photoelectron spectrum (XPS). It counts from the clean face's vacuum level, with the substrate's own lines held where they are on the clean face, as spectra are aligned in practice. A measured spectrum counts from the sample's Fermi level, and so lies several eV lower, so it's the distances between the lines here, the substrate's included, that compare with one. A shift is this line less the other, so that a positive one is a higher binding energy. Its initial-state part is the change in the depth of the shell's Kohn–Sham level without a hole, and its final-state part is the rest, which is negative where the hole is better screened. Satellites, multiplets and vibrations are left out.", "method": "Plane-wave PAW DFT in VASP 6.6.1, in r²SCAN, HSE06 and PBEsol, all on that one structure, with a cutoff of 450 eV, real-space projectors, Gaussian smearing of 0.05 eV, a shifted 2×2 mesh, and the Coulomb kernel cut off across the vacuum. The PAW files are Si_GW, Ge_d, H, Zr_sv and Cl_GW. Each energy is the difference of two self-consistent total energies, with and without the hole (ΔSCF). The hole is spherical and has no spin, and the rest of the core is frozen. The runs have no spin. The electron leaves the slab. Our own classical correction turns the thin slab, with a hole in every cell, into a thick solid with one hole. It treats the hole as a charge in a layered dielectric (after Komsa and Pasquarello, Phys. Rev. Lett. 110, 095505, 2013), whose permittivity is the slab's own answer to a field in r²SCAN. With a hole the bands' fillings are held, with few or no empty bands, so VASP's warnings of too few bands and of their order are expected. The energy is minimised until a step gains under 3 meV, or for at most 16 steps (twice, if those still gain over 30), in PBEsol from the ground state's orbitals, and then in each other functional from the last one's. That aims at the state which grows out of the ground state, though where the hole pulls an empty level down, electrons can drift into it. Ge's 3d shell is in the valence, so a hole in its 3p shell stands in for one in 3d. HSE06 took one point of that mesh, plus r²SCAN's change from there to the whole mesh. Charges are Bader's, from critic2, and count the hole's own. They're only a rough guide to a shift, since a hole makes its atom's basin swell, and the border between two atoms of one element moves easily. So a species' gain of Bader electrons overstates what the hole draws from the slab, most of all where its atom is bonded to the surface. A bond here is a distance within about 0.4 Å of the sum of two covalent radii.", "scale": "The calculation gives only differences, so each functional is made to match one measured line of each element, which no shift depends on: Zr 3d5/2 at 178.8 eV from the Fermi level in zirconium (as given by the X-Ray Data Booklet), with HSE06 made to match r²SCAN on ZrCl4 gas instead; Cl 2p3/2 at 207.39 eV in HCl gas (as given by Beach, 1985); Si 2p3/2 at 107.1 eV in SiH4 gas (our estimate from the 107.3 eV that Ozaki et al., 2016 give for Si 2p, which we take for the doublet's centre); Ge 3d5/2 at 36.85 eV in GeH4 gas (our estimate from the unresolved doublet's 36.9 eV in Perry and Jolly, 1973, on a later calibration). ", "known_errors": "Our lab check was on bare and ended faces of Si, Ge, diamond and SiC, small organic molecules on Si and Ge, and bare III–V faces. r²SCAN missed 31 measured shifts between two lines of one element in one sample by 0.12 eV on average, or 25% of their mean size (HSE06 by 0.12 eV and PBEsol by 0.14 eV), and by 0.6 at most, and had the right sign in 24 of the 25 of 0.2 eV or more. It missed 6 distances between lines of unlike elements by 0.17 eV on average, or 0.06% (HSE06 by 0.16 eV and PBEsol by 0.24 eV), and by 0.3 at most. In a change of those from one species or surface to another it missed by 0.23 eV, or 25% of the changes' mean size. That met our own marks. It had no case like this one, with such a species on this sort of substrate, so these values' errors may be larger. A transition metal's own line in a compound is less sure: r²SCAN missed 6 measured shifts of Ti, Cr, Fe and Co between gases by 0.45 eV on average, or 18% (HSE06 by 0.30 eV). The scale of Zr is set in a metallic crystal, and carries over to other materials less well. On such scales r²SCAN's binding energies of gases were off from measurements by -0.1 to +0.1 eV for Sn, -1.2 to -0.3 eV for Ti, -1.1 to -0.3 eV for Cr, +0.3 to +0.4 eV for Fe and +0.2 to +0.9 eV for Co (at most 0.3%), and no other element was tested. A distance between such a line and another element's has that error too, and shifts between like compounds should be surer. On the molecules by which we chose the PAW files, r²SCAN's shifts differed on average from those of all-electron PySCF, whose whole core relaxes, by 0.05 eV for Zr (2%; 4 molecules; 0.05 eV in the final-state part alone), 0.09 eV for Cl (3%; 7 molecules; 0.03 eV in the final-state part alone), 0.18 eV for Si (7%; 6 molecules; 0.11 eV in the final-state part alone) and 0.04 eV for Ge (1%; 5 molecules; 0.10 eV in the final-state part alone). In tests on a few insulators and semiconductors, a line moved by 0.03 eV on average and 0.16 at most with the holes twice as far apart, at the same coverage (21 holes, in PBEsol); by 0.03 eV on average and 0.10 at most with a thicker slab (9 holes, in PBEsol); by 0.01 eV on average and 0.08 at most with a finer k-mesh (15 holes, in PBEsol); by 0.03 eV on average and 0.13 at most with a cutoff of 600 eV and exact projectors (9 holes, in r²SCAN). Between our thin slabs of one compound, the distance of the substrate's own lines from each other varies by up to about 0.4 eV (0.7 in SrTiO₃). No shift of a surface species from a free molecule was checked against measurements, and such a one also has the error of the face's vacuum level. The lines are for this coverage, and include the field of the species in the other cells. In three PBEsol tests outside metals, a quarter of the coverage moved a line by 0.14 to 0.37 eV, or 14 to 27% of the species' change to the vacuum level. A line also depends on its structure: bonds 0.02 Å shorter moved one molecule's Hf 4f by 0.22 eV.", "substrate": {"about": "Its own lines are of a hole on one atom near the clean slab's middle, which is only 4 Å under its outermost atoms, moved by their initial-state shifts to the mean of that element's atoms there.", "binding_energy_eV": {"Si 2p3/2": {"r²SCAN": 103.95, "HSE06": 104.0, "PBEsol": 104.08}, "Ge 3d5/2": {"r²SCAN": 33.63, "HSE06": 33.68, "PBEsol": 33.69}}, "standard_deviation_of_those_atoms'_levels_in_r²SCAN_eV": {"Si": 0.18, "Ge": 0.12}, "electronic_permittivity_in_the_slab's_middle_in_r²SCAN": 12.8, "change_of_the_vacuum_level_from_the_clean_face's_in_r²SCAN_eV": 0.16}, "lines": [{"line": "Zr 3d5/2", "atom": "Zr1", "which_is": "Zr in Cl3Zr, bonded to 3 Cl, and to Si of the surface", "atoms_like_it_with_itself": 1, "bond_lengths_ang": {"Cl": [2.32, 2.33, 2.33], "surface Si": [2.67]}, "height_over_the_clean_face's_outermost_heavy_atom_ang": 2.5, "doubt": "Its energy was slow to settle, probably as electrons drifted into a level that the hole pulls down. So every functional's value may include some or all of that transfer, and a measured line may be split, or lie higher. ", "binding_energy_eV": {"r²SCAN": 186.19, "HSE06": 186.2, "PBEsol": 185.85}, "shifts": [{"from": "free ZrCl4's Zr bonded to 4 Cl", "eV": {"r²SCAN": -3.16, "HSE06": -3.16, "PBEsol": -3.1}, "initial-state_part_in_r²SCAN_eV": -0.67, "final-state_part_in_r²SCAN_eV": -2.49}], "in_r²SCAN": {"bader_charge_without_and_with_the_hole_e": [2.08, 1.8], "species'_gain_of_bader_electrons_with_the_hole": 0.79, "correction_for_the_hole's_images_already_included_eV": 2.55}}, {"line": "Cl 2p3/2", "atom": "Cl2", "which_is": "Cl in Cl3Zr, bonded to Zr", "atoms_like_it_with_itself": 3, "bond_lengths_ang": {"Zr": [2.33]}, "height_over_the_clean_face's_outermost_heavy_atom_ang": 2.3, "binding_energy_eV": {"r²SCAN": 203.97, "HSE06": 204.01, "PBEsol": 203.94}, "shifts": [{"from": "free ZrCl4's Cl bonded to Zr", "eV": {"r²SCAN": -2.03, "HSE06": -2.01, "PBEsol": -2.07}, "initial-state_part_in_r²SCAN_eV": -0.29, "final-state_part_in_r²SCAN_eV": -1.74}], "in_r²SCAN": {"bader_charge_without_and_with_the_hole_e": [-0.61, 0.06], "species'_gain_of_bader_electrons_with_the_hole": 0.32, "range_of_the_like_atoms'_initial-state_shifts_from_this_one_eV": [-0.03, 0.03], "correction_for_the_hole's_images_already_included_eV": 2.73}}, {"line": "Si 2p3/2", "atom": "Si3", "which_is": "surface Si bonded to 3 Ge, and to Zr of the species", "atoms_like_it_with_itself": 1, "bond_lengths_ang": {"Ge": [2.4, 2.4, 2.46], "species Zr": [2.67]}, "height_over_the_clean_face's_outermost_heavy_atom_ang": 0.0, "binding_energy_eV": {"r²SCAN": 103.65, "HSE06": 103.73, "PBEsol": 103.81}, "shifts": [{"from": "the substrate's own line", "eV": {"r²SCAN": -0.3, "HSE06": -0.27, "PBEsol": -0.28}, "initial-state_part_in_r²SCAN_eV": -0.31, "final-state_part_in_r²SCAN_eV": 0.01}], "in_r²SCAN": {"bader_charge_without_and_with_the_hole_e": [-0.08, -0.81], "correction_for_the_hole's_images_already_included_eV": 2.45}}], "agreement_of_the_functionals": {"shifts_whose_sign_they_agree_on": 3, "shifts_whose_sign_they_disagree_on": 0, "their_mean_span": "0.05 eV, or 3% of the shifts' mean size"}, "clean_face's_top_atoms'_binding_energies_in_r²SCAN_eV": ["Si bonded to H and 3 Ge, 0.0 Å deep: 104.17", "Si bonded to H, Si and 2 Ge, 0.1 Å deep: 104.14", "Si bonded to H, 2 Si and Ge, 0.1 Å deep: 104.13", "Si bonded to Si and 3 Ge, 1.3 Å deep: 103.95"], "structure": {"about": "In Å, with z along the outward normal. The atoms with lines are numbered, and the rest of the species and the slab's nearest atoms follow.", "cell_ang": [[11.067, 0.0, 0.0], [0.0, 11.067, 0.0], [0.0, 0.0, 23.0]], "atoms": ["Zr1 0.00 0.00 0.00", "Cl2 2.25 -0.61 -0.18", "Si3 -0.93 0.09 -2.50", "Cl -1.28 -1.60 1.10", "Cl -0.33 2.17 0.80", "Ge -1.83 -1.72 -3.80", "Ge 0.88 1.05 -3.75", "Ge -2.67 1.84 -2.55", "H 2.44 -3.49 -1.06", "H -3.27 -2.99 -1.05", "H 5.36 -0.46 -1.14", "H 2.30 2.59 -1.10", "H -3.11 2.21 -1.13", "H -0.22 5.06 -1.19"]}, "run_times": ["the ground state of a slab in VASP, in PBEsol and then r²SCAN, with its answer to a field (83 atoms): 524 s on 16 vCPUs (AMD EPYC).", "the ground state of a slab in VASP, in PBEsol and then r²SCAN and then HSE06 (83 atoms): 1,209 s on 16 vCPUs (AMD EPYC).", "a core hole of a slab in VASP, in PBEsol and then r²SCAN, 3 runs (83 atoms): 410 to 871 s each on 16 vCPUs (AMD EPYC, Intel Xeon).", "a core hole of a slab in VASP, in PBEsol and then r²SCAN and then HSE06, 3 runs (83 atoms): 800 to 1,075 s each on 16 vCPUs (AMD EPYC)."]}